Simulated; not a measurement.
{"formula": "LaY3O6", "space_group": "C2", "property": "Pockels effect", "method": {"name": "r²SCAN perturbation theory for χ⁽²⁾, the Raman tensors, the Born charges and the vibrations at Γ, in a clamped cell at 0 K and at low optical frequency", "program": "The DFT code, with our own scripts for combining those by Veithen, Gonze and Ghosez's formula", "known_error": "In our tests on ten bulk crystals with gaps over 1.5 eV in r²SCAN, a main entry was typically 16% from the measured one and 0.6 to 1.3 times it, but three or four times off against films of AlN and GaN, and other entries were rougher."}, "notes": ["r is in Voigt's notation, with x along a, y along b and z normal to both. Symmetry gives the entries that aren't listed, and all change sign in the inverted crystal.", "Each largest value is over all polarisations of the light and directions of the field. The field's sense, which isn't given, is the one that makes r positive, and its parts' signs follow that.", "A field E changes the refractive index n by −n³rE/2.", "The electrons' and the ions' parts are given for the six largest entries only.", "The remaining notes are on the crystal's structure and ground state.", "The gap in r²SCAN is typically 20 to 30% too narrow, by our tests."], "values": {"largest_r_pm_per_V": 0.4, "largest_n3r_pm_per_V": 3.03, "largest_n3r_over_the_permittivity_along_the_field_pm_per_V": 0.22, "of_the_largest_r": {"light_polarised": "at θ = 70° from z and φ = 61° from x", "field": "at θ = 76° from z and φ = 140° from x", "electrons_part_pm_per_V": 0.09, "ions_part_pm_per_V": 0.31, "clamped_permittivity_along_the_field": 14.0, "vibrations_that_give_most": [{"frequency_cm-1": 317, "part_pm_per_V": 0.24, "kinetic_energy": "92% on O"}]}, "r_pm_per_V": {"r22": -0.35, "r61": 0.34, "r32": -0.27, "r43": -0.2, "r41": 0.08, "r52": 0.04, "r12": 0.03, "r63": 0.02}, "electrons_parts_pm_per_V": {"r22": -0.04, "r61": 0.15, "r32": -0.04, "r43": -0.04, "r41": 0.0, "r52": 0.0}, "ions_parts_pm_per_V": {"r22": -0.31, "r61": 0.18, "r32": -0.23, "r43": -0.16, "r41": 0.09, "r52": 0.05}, "refractive_indices_for_light_polarised": {"at θ = 33° from z and φ = 180° from x": 1.955, "at θ = 57° from z and φ = 0° from x": 1.959, "along b": 1.96}}, "structure": {"cell": {"a": 15.293, "b": 10.789, "c": 10.785, "beta": 134.85}, "sites": [["La", "2a", 0, 0, 0], ["La", "2a", 0, 0.4939, 0], ["La", "4c", 0.03, 0.7764, 0.2831], ["Y", "2b", 0, 0.0609, 0.5], ["Y", "2b", 0, 0.5543, 0.5], ["Y", "4c", 0.0344, 0.2758, 0.7812], ["Y", "4c", 0.2415, 0.2789, 0.7386], ["Y", "4c", 0.2485, 0.5261, 0.9667], ["Y", "4c", 0.2487, 0.0262, 0.5339], ["Y", "4c", 0.2497, 0.2742, 0.249], ["O", "4c", 0.1056, 0.4049, 0.7045], ["O", "4c", 0.114, 0.1517, 0.0087], ["O", "4c", 0.1152, 0.1755, 0.4747], ["O", "4c", 0.1156, 0.9096, 0.5266], ["O", "4c", 0.1232, 0.3699, 0.2684], ["O", "4c", 0.1227, 0.6482, 0.2189], ["O", "4c", 0.123, 0.6698, 0.7568], ["O", "4c", 0.1317, 0.8761, 0.993], ["O", "4c", 0.1519, 0.1361, 0.7811], ["O", "4c", 0.1534, 0.6302, 0.5256], ["O", "4c", 0.1565, 0.4112, 0.0219], ["O", "4c", 0.1591, 0.9171, 0.2917]], "relaxed_in": "r²SCAN", "starting_structure": "a guess, made by putting other elements into another crystal's structure, and relaxing or resizing it with learned potentials"}, "ground_state": {"method": "r²SCAN", "program": "dft", "energy_above_hull_meV_per_atom": 22, "magnetic_order": "none"}, "notes_on_the_results": {"notes": ["The electrons' response keeps r²SCAN's own gap, which is about 4.2 eV on its k-mesh, though a mesh can miss the band edges. The cell is clamped, as above its acoustic resonances, so the part that a piezoelectric strain adds is left out.", "The product n³r is largest for about the same light and field as r.", "The ratio of n³r to the clamped permittivity along the field is largest for about the same light and field as r."]}, "run_times": {"this_property": ["r²SCAN DFPT Raman tensors and χ⁽²⁾ with their ground state (40 atoms, 2×2×2 k-mesh, further k-points of its own for the field's response): 4.1 min on 16 vCPUs (AMD EPYC).", "r²SCAN DFPT Γ-point phonons, permittivity and Born charges with their ground state (40 atoms, 24 k-points, further k-points of its own for the field's response): 4.6 min on 16 vCPUs (AMD EPYC).", "Together these used 2.3 vCPU-hours."]}}